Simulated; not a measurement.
{"formula": "CoC6N6H3", "space_group": "P-31m", "property": "spin–orbit splittings at the band edges", "method": {"name": "r²SCAN with spin–orbit coupling", "program": "dft", "known_error": "In our tests on 11 semiconductors with no atom heavier than tellurium, r²SCAN's split-off energies were typically 5% under the measured ones (in Carrier and Wei, arXiv:cond-mat/0403409), while its gaps are usually too narrow, and its spin splittings have had only one test against measurement (Sakano et al., arXiv:1205.3005)."}, "notes": ["The bands, and so the gap, were made self-consistent with spin–orbit coupling, with no atom moved.", "The crystal has an inversion, which with time reversal keeps every level twofold, so no band's spins are split.", "Coordinates of k are in the reciprocal axes of the conventional cell.", "The remaining notes are on the crystal's structure and ground state.", "The gap in r²SCAN is typically 20 to 30% too narrow, by our tests."], "values": {"r²SCAN_gap_without_the_coupling_eV": 4.71, "r²SCAN_gap_with_the_coupling_eV": 4.7, "valence_top_at": "L", "conduction_bottom_at": "near k = (0.67, −0.33, 0.37)", "valence_spin_splitting_meV": 0, "valence_spin_splitting_coefficient_α_eV_Å": 0, "conduction_spin_splitting_meV": 0, "conduction_spin_splitting_coefficient_α_eV_Å": 0}, "structure": {"cell": {"a": 6.403, "c": 5.601}, "sites": [["Co", "1a", 0, 0, 0], ["C", "6k", 0.2369, 0, 0.1952], ["N", "6k", 0.3783, 0, 0.3228], ["H", "3g", 0.5, 0, 0.5]], "relaxed_in": "r²SCAN", "starting_structure": "a calculated one from the Materials Project"}, "ground_state": {"method": "r²SCAN", "program": "dft", "energy_above_hull_meV_per_atom": 391, "magnetic_order": "none"}, "notes_on_the_results": {"notes": ["Without the coupling, neither edge is a threefold level that lies clear of the other bands, so no split-off energy is given."]}, "run_times": {"this_property": ["r²SCAN+SOC single point with band energies (16 atoms, 4×4×4 k-mesh, with a search for the band edges over many further k-points): 13 s on 16 vCPUs (Intel Xeon)."]}}